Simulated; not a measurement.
{"formula": "Hf3Mn2Al", "space_group": "P4/mmm", "property": "plasma frequency and Fermi velocity", "method": {"name": "r²SCAN", "program": "The DFT code and BoltzTraP2 26.3.1", "known_error": "In our tests on 28 metals, its plasma frequencies missed the measured ones by 13% in the median and were mostly too high, most of all in the magnets Fe and FeSn, at 1.7 and 2.6 times the measured."}, "notes": ["BoltzTraP2 interpolated the bands from 198 irreducible k-points. The sums over the Fermi surface are at 300 K, without spin–orbit coupling. The plasma frequency is Drude's, unscreened. All electrons are taken to have one mean free path λ, which isn't calculated. Correlations that make electrons heavier are left out."], "structure": {"cell": {"a": 3.216, "c": 9.663}, "sites": [["Hf", "1a", 0, 0, 0], ["Hf", "2g", 0, 0, 0.3131], ["Mn", "2h", 0.5, 0.5, 0.1697], ["Al", "1d", 0.5, 0.5, 0.5]], "relaxed_in": "r²SCAN", "starting_structure": "a calculated one from the Alexandria database"}, "values": {"plasma_frequency_eV": 3.34, "rms_fermi_velocity_1e5_m_per_s": 3.77, "resistivity_times_mean_free_path_1e-16_ohm_m2": 19.5, "lowest_plasma_frequency_eV": 2.34, "highest_plasma_frequency_eV": 3.74, "resistivity_times_mean_free_path_along_best_axis_1e-16_ohm_m2": 15.4, "resistivity_times_mean_free_path_along_worst_axis_1e-16_ohm_m2": 41.2}, "ground_state": {"method": "r²SCAN", "program": "dft", "energy_above_hull_meV_per_atom": 114, "magnetic_order": "none"}, "notes_on_the_results": {"notes": ["The plasma frequency is 3.74 eV in the ab plane and 2.34 along c, with a root mean square of 3.34. On their own k-mesh, these sums have 0.50 states per eV and atom at the Fermi level.", "The resistivity times λ is 15.4 × 10⁻¹⁶ Ω m² in the ab plane and 41.2 along c, with a harmonic mean of 19.5."]}, "run_times": {"this_property": ["r²SCAN single point with band energies, 3 runs (6 atoms, 432 k-points): from 16 s (bands at 84 k-points) to 55 s (bands at 320 k-points) on 4 vCPUs (Intel Xeon), summing to 99 s.", "BoltzTraP2, band interpolation and Boltzmann transport, 2 runs (6 atoms, 7 bands): 5 s (84 irreducible k-points) and 5 s (198 irreducible k-points) on 4 vCPUs (AMD EPYC).", "Together these used 7.3 vCPU-minutes."]}}